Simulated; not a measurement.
{"material": "InBi on GaN(000-1)", "family": "contacts to nitride semiconductors", "design": {"semiconductor": "GaN", "face": "(000-1)", "contact": "InBi"}, "name": "InBi on GaN(000-1)", "semiconductor": "GaN", "semiconductor_face": "(000-1)", "contact": "InBi", "contact_structure": "relaxed from COD 9008957", "contact_space_group": "P4/nmm", "spin": "none, so any magnetic order is left out", "terminating_element": null, "segregated_element": null, "method": "Periodic cells of alternating semiconductor and contact, each with two interfaces and its own orientation of the contact, which takes the strain. The learned potential PET-MAD chose each cell's endings and arrangement. Our DFT code then relaxed all but the semiconductor's middle in r²SCAN (PAW, 480 eV). A barrier joins r²SCAN's Fermi level to the bulk's HSE06 band edges through the electrostatic potential in that middle, with spin–orbit coupling in the valence edge. It is the named face's, and the interface energy is the mean of that face's and the opposite one's. The interface energy is against the bulk semiconductor and the strained contact, whose strain energy is the learned potential's, at the chemical potentials given, which are in the middle of any range that is left free, and against the pure element for any added atoms. That with no reservoir has each cell at the potentials that favour it least, of those that the two crystals allow. A relaxation has settled once its forces are under 0.12 eV/Å and the next step promises under 0.03 eV, or once they are under 0.35 eV/Å and two steps have gained under 0.03 eV.", "check_against_measurements": {"summary": "This method failed its comparison with measurements on such contacts. Against published electron barriers of 13 contacts on GaN and AlN, it was 1.16 eV off (root mean square), though studies of n-type and p-type layers differ by more than that among themselves. Within one study, the difference between two contacts was 1.00 eV off, which is worse than the 0.42 eV of predicting none. AlGaN₂, BN, most compounds and interface energies are unchecked. That comparison came before the search was made to favour stoichiometric faces, and a rerun of most of its cases was still worse than predicting none. The calculated gaps of GaN and AlN are 3.15 and 5.61 eV, against a measured 3.43 (Liu et al., MRS Proceedings) and 6.02 (Physical Review B 82, 075208, 2010). So these values are this method's, and aren't known to be a real contact's.", "properties": {}}, "notes": ["with one cell, the barrier is that of the arrangement found, and another search could give a different one", "on this polar face the barrier is rough, as the potential's slope in the semiconductor's middle is followed in a straight line to the face", "every interface is clean and at 0 K; the search lets the outer 3 to 4 Å of each crystal mix, which for a reactive metal can take up most or all of the contact, as that may be only 11 Å thick", "the search is short and can miss the lowest arrangement, and the barriers have no image lowering or band bending", "the k-mesh is shifted to leave out the zone's centre, so states at a band's very edge aren't sampled; a negative barrier means that the Fermi level lies in the band, and its size is rough", "VASP supplied the band edges' small steps from the k-mesh to the true extrema, and the spin–orbit shift", "in choosing the cells, any more or less N than a stoichiometric face has was priced at whichever end of the semiconductor's range of chemical potentials favours it least", "the search could add or remove outer atoms, so the element that meets the contact needn't be the one that usually ends this face"], "electron_barrier_eV": 2.04, "hole_barrier_eV": 1.11, "hse06_band_gap_eV": 3.15, "interface_energy_J_per_m2": 1.32, "interface_energy_with_no_reservoir_J_per_m2": 1.32, "values_are": "means over the cells", "cells_without_a_result": 0, "barrier_standard_error_eV": 0.27, "barrier_standard_error_is": "from the 0.27 eV by which such a contact's cells usually scatter", "chemical_potentials_against_the_elements_eV": {"Ga": -0.65, "N": -0.65, "In": -0.03, "Bi": -0.03}, "cells": [{"contact_face": "(100)", "contact_strains_percent": [3.3, -1.6], "area_angstrom2": 52.8, "formula": "Bi15Ga54In15N54", "electron_barrier_eV": 2.04, "hole_barrier_eV": 1.11, "interface_energy_J_per_m2": 1.32, "rough_electron_barrier_at_the_opposite_face_eV": 0.4, "k_mesh": [6, 4, 1], "largest_force_eV_per_angstrom": 0.044, "relaxation_settled": true, "thickest_mixed_layer_angstrom": 0.0, "contact_atoms": 30, "contact_atoms_over_3.6_angstrom_from_the_semiconductors": 20, "structure_from_the_learned_potential": {"lattice_angstrom": [[4.783, 2.761, 0.0], [-4.783, 8.284, 0.0], [3.375, -1.194, 41.649]], "species": ["Bi", "Bi", "In", "In", "Bi", "Bi", "Bi", "In", "In", "Ga", "N", "Ga", "Ga", "Ga", "N", "N", "Ga", "N", "N", "N", "Ga", "Ga", "Ga", "Ga", "N", "Ga", "Ga", "N", "N", "N", "N", "N", "Ga", "Ga", "Ga", "Ga", "Ga", "Ga", "Ga", "N", "N", "N", "N", "N", "N", "Ga", "Ga", "Ga", "Ga", "Ga", "Ga", "N", "N", "N", "N", "N", "N", "Ga", "Ga", "Ga", "Ga", "Ga", "Ga", "N", "N", "N", "N", "N", "N", "Ga", "Ga", "Ga", "Ga", "Ga", "Ga", "N", "N", "N", "N", "N", "N", "Ga", "Ga", "Ga", "Ga", "Ga", "Ga", "N", "N", "N", "N", "N", "N", "Ga", "Ga", "Ga", "Ga", "Ga", "Ga", "N", "N", "N", "N", "N", "N", "Ga", "Ga", "Ga", "Ga", "Ga", "Ga", "N", "N", "N", "N", "N", "N", "In", "Bi", "In", "Bi", "In", "In", "In", "Bi", "Bi", "In", "In", "Bi", "Bi", "Bi", "Bi", "In", "In", "In", "In", "Bi", "Bi"], "cartesian_positions_angstrom": [[-0.024, 4.686, -16.361], [-2.358, 8.72, -16.366], [0.512, 7.687, -16.287], [-1.997, 11.756, -16.124], [3.307, 5.528, -13.491], [-4.722, 8.362, -13.485], [-3.011, 5.614, -13.539], [-1.594, 8.532, -13.454], [0.23, 5.4, -13.456], [3.18, 5.515, -10.76], [-0.015, 3.683, -10.05], [-4.788, 8.271, -10.759], [-3.193, 5.516, -10.722], [-1.584, 8.281, -10.736], [3.199, 3.682, -10.047], [-3.192, 9.183, -10.049], [1.59, 2.755, -10.359], [0.003, 9.202, -10.07], [1.597, 6.44, -10.073], [-1.593, 6.439, -10.09], [0.006, 5.526, -10.74], [3.211, 3.69, -8.054], [0.002, 9.196, -8.102], [-3.185, 9.171, -8.054], [1.591, 2.756, -7.495], [1.592, 6.444, -8.103], [-1.595, 6.439, -8.107], [-0.002, 5.53, -7.472], [-4.782, 8.269, -7.459], [-1.585, 8.272, -7.471], [1.596, 8.282, -7.481], [-1.605, 2.762, -7.459], [-0.024, 3.694, -8.055], [1.597, 8.283, -5.509], [-1.588, 8.278, -5.5], [3.184, 5.526, -5.49], [0.0, 5.529, -5.501], [0.001, -0.007, -5.49], [1.594, 2.76, -5.501], [0.002, 9.199, -4.881], [-3.186, 9.202, -4.886], [1.592, 6.446, -4.88], [-1.596, 6.441, -4.881], [3.187, 3.68, -4.884], [0.001, 3.683, -4.886], [0.0, 9.204, -2.917], [-3.188, 9.204, -2.917], [1.594, 6.443, -2.917], [-1.594, 6.443, -2.917], [3.188, 3.682, -2.917], [0.0, 3.682, -2.917], [1.594, 8.284, -2.277], [-1.594, 8.284, -2.277], [3.188, 5.522, -2.277], [0.0, 5.522, -2.277], [0.0, 0.0, -2.277], [1.594, 2.761, -2.277], [1.594, 8.284, -0.32], [-1.594, 8.284, -0.32], [3.188, 5.522, -0.32], [0.0, 5.522, -0.32], [0.0, 0.0, -0.32], [1.594, 2.761, -0.32], [0.0, 9.204, 0.32], [-3.188, 9.204, 0.32], [1.594, 6.443, 0.32], [-1.594, 6.443, 0.32], [3.188, 3.682, 0.32], [0.0, 3.682, 0.32], [0.0, 9.204, 2.277], [-3.188, 9.204, 2.277], [1.594, 6.443, 2.277], [-1.594, 6.443, 2.277], [3.188, 3.682, 2.277], [0.0, 3.682, 2.277], [1.594, 8.284, 2.917], [-1.594, 8.284, 2.917], [3.188, 5.522, 2.917], [0.0, 5.522, 2.917], [0.0, 0.0, 2.917], [1.594, 2.761, 2.917], [1.594, 8.288, 4.874], [-1.593, 8.288, 4.873], [3.188, 5.523, 4.871], [0.001, 5.526, 4.871], [0.001, 0.003, 4.874], [1.597, 2.762, 4.872], [-0.001, 9.208, 5.508], [-3.189, 9.208, 5.509], [1.595, 6.444, 5.505], [-1.592, 6.446, 5.504], [3.187, 3.684, 5.512], [0.001, 3.683, 5.504], [0.003, 3.682, 7.455], [-1.598, 6.45, 7.46], [1.598, 6.452, 7.46], [-3.191, 9.202, 7.468], [3.194, 3.683, 7.47], [-0.003, 9.211, 7.472], [-3.185, 5.525, 8.081], [-1.6, 8.284, 8.094], [0.001, 5.521, 8.087], [-0.0, 0.01, 8.101], [-1.59, 2.768, 8.096], [1.592, 2.764, 8.103], [0.012, 5.521, 10.033], [1.538, 8.318, 10.045], [-1.593, 2.782, 10.048], [1.589, 2.752, 10.055], [-1.548, 8.326, 10.066], [0.012, 10.995, 10.079], [-1.594, 6.444, 10.639], [1.592, 6.46, 10.639], [0.001, 9.208, 10.694], [3.186, 3.694, 10.649], [-3.185, 9.2, 10.692], [0.002, 3.688, 10.712], [1.519, 6.547, 12.843], [-1.602, 6.405, 12.874], [-3.116, 9.192, 12.88], [3.19, 3.692, 12.927], [0.058, 3.708, 12.94], [-3.51, 7.885, 15.641], [-0.91, 3.62, 15.76], [1.004, 7.578, 15.858], [3.267, 3.429, 16.23], [0.335, 1.701, 18.339], [-2.158, 5.753, 18.214], [0.758, 4.771, 18.089], [-1.638, 8.773, 17.948], [3.461, 3.43, 20.767], [1.003, 7.594, 20.676], [-0.893, 3.732, 20.577], [-3.192, 7.895, 20.573], [0.369, 1.728, 23.017], [-2.033, 5.816, 22.98], [0.852, 4.759, 22.942], [-1.633, 8.83, 23.119]]}, "structure_relaxed_in_r2scan": {"lattice_angstrom": [[4.783, 2.761, 0.0], [-4.783, 8.284, 0.0], [3.449, -1.238, 41.862]], "species": ["Bi", "Bi", "In", "In", "Bi", "Bi", "Bi", "In", "In", "Ga", "N", "Ga", "Ga", "Ga", "N", "N", "Ga", "N", "N", "N", "Ga", "Ga", "Ga", "Ga", "N", "Ga", "Ga", "N", "N", "N", "N", "N", "Ga", "Ga", "Ga", "Ga", "Ga", "Ga", "Ga", "N", "N", "N", "N", "N", "N", "Ga", "Ga", "Ga", "Ga", "Ga", "Ga", "N", "N", "N", "N", "N", "N", "Ga", "Ga", "Ga", "Ga", "Ga", "Ga", "N", "N", "N", "N", "N", "N", "Ga", "Ga", "Ga", "Ga", "Ga", "Ga", "N", "N", "N", "N", "N", "N", "Ga", "Ga", "Ga", "Ga", "Ga", "Ga", "N", "N", "N", "N", "N", "N", "Ga", "Ga", "Ga", "Ga", "Ga", "Ga", "N", "N", "N", "N", "N", "N", "Ga", "Ga", "Ga", "Ga", "Ga", "Ga", "N", "N", "N", "N", "N", "N", "In", "Bi", "In", "Bi", "In", "In", "In", "Bi", "Bi", "In", "In", "Bi", "Bi", "Bi", "Bi", "In", "In", "In", "In", "Bi", "Bi"], "cartesian_positions_angstrom": [[-0.194, 4.707, -16.375], [-2.507, 8.709, -16.36], [0.378, 7.698, -16.39], [-2.187, 11.754, -16.332], [3.265, 5.456, -13.517], [-4.822, 8.341, -13.507], [-3.046, 5.599, -13.557], [-1.607, 8.467, -13.458], [0.183, 5.422, -13.468], [3.175, 5.516, -10.778], [-0.016, 3.69, -10.058], [-4.788, 8.266, -10.778], [-3.189, 5.521, -10.745], [-1.571, 8.287, -10.785], [3.206, 3.687, -10.041], [-3.188, 9.182, -10.053], [1.594, 2.757, -10.351], [0.009, 9.204, -10.062], [1.604, 6.444, -10.068], [-1.585, 6.445, -10.091], [0.015, 5.538, -10.789], [3.219, 3.696, -8.066], [0.007, 9.197, -8.116], [-3.178, 9.17, -8.074], [1.596, 2.76, -7.491], [1.594, 6.448, -8.119], [-1.59, 6.443, -8.132], [0.002, 5.534, -7.468], [-4.776, 8.273, -7.454], [-1.581, 8.274, -7.466], [1.603, 8.285, -7.474], [-1.598, 2.768, -7.456], [-0.022, 3.704, -8.076], [1.6, 8.284, -5.515], [-1.587, 8.278, -5.507], [3.186, 5.527, -5.497], [0.001, 5.529, -5.508], [0.004, -0.006, -5.496], [1.595, 2.76, -5.51], [0.005, 9.2, -4.876], [-3.183, 9.205, -4.881], [1.595, 6.446, -4.876], [-1.592, 6.442, -4.875], [3.19, 3.681, -4.881], [0.004, 3.684, -4.882], [0.0, 9.204, -2.917], [-3.188, 9.204, -2.917], [1.594, 6.443, -2.917], [-1.594, 6.443, -2.917], [3.188, 3.682, -2.917], [0.0, 3.682, -2.917], [1.594, 8.284, -2.277], [-1.594, 8.284, -2.277], [3.188, 5.522, -2.277], [0.0, 5.522, -2.277], [0.0, 0.0, -2.277], [1.594, 2.761, -2.277], [1.594, 8.284, -0.32], [-1.594, 8.284, -0.32], [3.188, 5.522, -0.32], [0.0, 5.522, -0.32], [0.0, 0.0, -0.32], [1.594, 2.761, -0.32], [0.0, 9.204, 0.32], [-3.188, 9.204, 0.32], [1.594, 6.443, 0.32], [-1.594, 6.443, 0.32], [3.188, 3.682, 0.32], [0.0, 3.682, 0.32], [0.0, 9.204, 2.277], [-3.188, 9.204, 2.277], [1.594, 6.443, 2.277], [-1.594, 6.443, 2.277], [3.188, 3.682, 2.277], [0.0, 3.682, 2.277], [1.594, 8.284, 2.917], [-1.594, 8.284, 2.917], [3.188, 5.522, 2.917], [0.0, 5.522, 2.917], [0.0, 0.0, 2.917], [1.594, 2.761, 2.917], [1.593, 8.284, 4.879], [-1.593, 8.284, 4.878], [3.188, 5.518, 4.876], [-0.0, 5.522, 4.875], [-0.001, -0.002, 4.879], [1.596, 2.759, 4.876], [-0.0, 9.204, 5.507], [-3.189, 9.204, 5.504], [1.596, 6.44, 5.5], [-1.592, 6.442, 5.501], [3.187, 3.68, 5.51], [0.002, 3.679, 5.5], [0.004, 3.675, 7.454], [-1.598, 6.445, 7.462], [1.599, 6.445, 7.458], [-3.192, 9.196, 7.466], [3.194, 3.676, 7.476], [-0.003, 9.207, 7.477], [-3.185, 5.517, 8.074], [-1.603, 8.28, 8.091], [0.003, 5.515, 8.081], [0.002, 0.005, 8.102], [-1.59, 2.762, 8.088], [1.592, 2.756, 8.104], [0.012, 5.505, 10.028], [1.536, 8.308, 10.044], [-1.589, 2.77, 10.042], [1.583, 2.743, 10.062], [-1.554, 8.323, 10.069], [0.013, 10.989, 10.09], [-1.591, 6.436, 10.625], [1.594, 6.446, 10.638], [0.001, 9.198, 10.676], [3.185, 3.686, 10.644], [-3.188, 9.197, 10.726], [-0.0, 3.676, 10.716], [1.566, 6.507, 12.814], [-1.578, 6.428, 12.856], [-3.11, 9.159, 12.914], [3.135, 3.673, 12.926], [0.014, 3.734, 12.938], [-3.47, 8.062, 15.706], [-0.807, 3.706, 15.786], [1.152, 7.761, 15.783], [3.306, 3.561, 16.247], [0.36, 1.748, 18.421], [-2.137, 5.767, 18.267], [0.816, 4.798, 18.203], [-1.619, 8.79, 18.138], [3.396, 3.51, 20.75], [0.936, 7.615, 20.676], [-0.897, 3.81, 20.69], [-3.275, 7.898, 20.706], [0.286, 1.693, 23.118], [-2.141, 5.772, 23.085], [0.775, 4.748, 23.131], [-1.667, 8.799, 23.285]]}}], "run_times": ["structure search with the learned potential PET-MAD (138 atoms): 571 s on 16 vCPUs (AMD EPYC).", "r²SCAN relaxation in our DFT code (138 atoms): 439 s on 16 vCPUs (Intel Xeon).", "r²SCAN single point in our DFT code (138 atoms): 1,473 s on 16 vCPUs (Intel Xeon)."]}